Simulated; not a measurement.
{"formula": "MnCu3Au3", "space_group": "P6_3/m", "property": "electric field gradients and quadrupole couplings", "method": {"name": "r²SCAN", "program": "dft", "known_error": "These runs use the DFT code's usual PAW data, as the ground state did."}, "notes": ["The gradients are for atoms at rest. Vzz is the tensor's principal value of largest size. A coupling is the size of eQVzz/h, for the isotope's tabulated quadrupole moment Q (Stone, IAEA, INDC(NDS)-0833, 2021).", "Spin–orbit coupling is left out, which can move the gradients at and beside Au. In our tests it moved some heavy elements' by next to nothing, and Bi's in Bi₂Se₃ by over half.", "The gradients are those of the magnetic state, whose order, uneven filling of the orbitals or slight distortion can give a site a gradient or an asymmetry that the structure's symmetry forbids. Where it makes a site's atoms differ, the largest is given. An NQR line leaves out the hyperfine field of that order, which would split it.", "The remaining notes are on the crystal's structure and ground state.", "r²SCAN can give a metal moments that are too large, or that the real one lacks, and can choose the wrong order."], "caution": "Some of these results are doubtful; see the notes after them.", "structure": {"cell": {"a": 7.258, "c": 4.554}, "sites": [["Mn", "2c", "1/3", "2/3", 0.25], ["Cu", "6h", 0.4823, 0.107, 0.25], ["Au", "6h", 0.0418, 0.7849, 0.25]], "relaxed_in": "r²SCAN", "starting_structure": "a calculated one from the Alexandria database"}, "values": {"sites": {"Mn": {"Vzz_1e21_V_per_m2": 1.15, "asymmetry": 0.0, "isotope": "55Mn", "quadrupole_coupling_size_MHz": 9.18, "highest_NQR_line_MHz": 2.75}, "Cu": {"Vzz_1e21_V_per_m2": -1.94, "asymmetry": 0.03, "isotope": "63Cu", "quadrupole_coupling_size_MHz": 10.3, "highest_NQR_line_MHz": 5.17}, "Au": {"Vzz_1e21_V_per_m2": 5.73, "asymmetry": 0.45, "Vzz_axis": "at right angles to c (towards a neighbouring Mn)", "isotope": "197Au", "quadrupole_coupling_size_MHz": 75.8, "highest_NQR_line_MHz": 39.1}}}, "ground_state": {"method": "r²SCAN", "program": "dft", "energy_above_hull_meV_per_atom": 97, "magnetic_order": "antiferromagnetic"}, "notes_on_the_results": {"notes": ["At Au, a coarser mesh of k-points changes the gradient by 6%.", "By Löwdin's projections in the DFT code, Au's d orbitals hold 9.75 electrons, and dxy + dx²−y² − (dxz + dyz)/2 − dz² is +0.02, with z along the axis of Vzz. These counts move charge from anions to cations, so they compare only between sites with like neighbours, and to about 0.03 electron. A positive imbalance makes Vzz more positive, but uneven p orbitals, which aren't counted, often outweigh it.", "The gradient at Au is less sure than the known error says. Those of linear gold(I) were 11 to 38% too small, and those of square-planar gold(III) up to 1.9 mm/s off, most of all where the measured one is near zero.", "At Mn and Cu, a coarser mesh of k-points may change the gradient by up to a quarter, or by 0.04 × 10²¹ V/m² where it is small."]}, "run_times": {"this_property": ["r²SCAN single point with electric field gradients (14 atoms, 1,050 k-points, spin-polarised): 2.0 min on 16 vCPUs (Intel Xeon).", "r²SCAN single point with electric field gradients on a coarser k-mesh as a check (14 atoms, 539 k-points, spin-polarised): 71 s on 16 vCPUs (Intel Xeon).", "r²SCAN single point (14 atoms, 539 k-points, spin-polarised): 1.9 min on 16 vCPUs (Intel Xeon).", "Together these used 82 vCPU-minutes."]}}